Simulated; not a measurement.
{"formula": "Cs2TmTe3O12", "space_group": "R-3m", "property": "relaxed structure and formation energy", "method": {"name": "r²SCAN", "program": "our DFT code", "known_error": "On compounds of trivalent lanthanides with 4f in the core in our tests, it missed measured volumes by 1.5% and five formation enthalpies by 0.1 eV per atom on average. Its competing phases and elements may have used any of our builds. Put on one zero, their energies agreed within 0.13 meV per atom in nine of ten, but about one magnetic run in fifty ended in another state."}, "notes": ["A learned potential took the relaxation's first steps, and DFT finished it. No distortion of lower symmetry was looked for, except any that an order of spins or orbitals brings, so the crystal may be unstable against one.", "The values with spin–orbit coupling rest on a further run, with no atom moved and the spins started along c. All the others leave it out. In our tests on six compounds, our DFT code and VASP differed by 0.01 eV per atom on average in the coupling's effect on the formation energy. The coupling's change in the states at the Fermi level is from a coarse mesh of k-points, which in our tests left it up to 0.06 per eV per atom off.", "The hull is built from a list of measured and predicted phases of these elements, in the same method. Most of those were relaxed by a learned potential and then loosely by DFT, which in a few left the potential's cell as it was.", "The states at the Fermi level are averaged over about 0.1 eV.", "A label such as O1 counts that element's sites, in the structure's order.", "Our list of phases has no other structure of this formula, so none was compared.", "Tm is calculated as trivalent, with its 4f electrons held in the core, so their moment and levels are left out. Its PAW file is pslibrary's, regenerated with an added f projector that was set by agreement with VASP.", "Holding 4f in the core leaves false steps in formation energy from one lanthanide to the next. In our tests against measurement, and relative to La₂O₃, the sesquioxides in plain r²SCAN are bound too weakly by 0.4 eV for each Pr, 0.25 for Nd and 0.1 for Sm, and too strongly by up to 0.1 for Tb to Er and 0.2 for Tm. Gd's and Lu's, with 4f in the valence, are 0.15 and 0.2 too weak on that scale. The steps are smaller in alloys. The energy above the hull mostly cancels these steps. A frozen 4f shell overstates the lanthanides' contraction.", "Without a U, r²SCAN can turn an insulating oxide or halide with moments into a metal.", "Its values with spin–orbit coupling are our DFT code's without it, plus the changes that VASP finds in r²SCAN, since our DFT code can't add it with our PAW files that hold 4f electrons in the core.", "r²SCAN can give a metal moments that are too large, or that the real one lacks, and can choose the wrong order."], "caution": "Some of these results are doubtful; see the notes after them.", "structure": {"cell": {"a": 7.327, "c": 18.595}, "sites": [["Cs", "6c", 0, 0, 0.3773], ["Tm", "3a", 0, 0, 0], ["Te", "9d", 0.5, 0, 0.5], ["O", "18h", 0.1307, 0.8693, 0.1834], ["O", "18h", 0.1405, 0.8595, 0.9317]], "relaxed_in": "r²SCAN", "before_relaxation": {"source": "a calculated one from the Alexandria database", "space_group": "R-3m", "cell": {"a": 7.427, "c": 18.793}, "sites": [["Cs", "6c", 0, 0, 0.3762], ["Tm", "3a", 0, 0, 0], ["Te", "9d", 0.5, 0, 0.5], ["O", "18h", 0.1317, 0.8683, 0.1848], ["O", "18h", 0.1399, 0.8601, 0.9319]]}}, "values": {"formation_energy_eV_per_atom": -1.65, "energy_above_hull_meV_per_atom": 5, "band_gap_eV": 0.0, "states_at_fermi_level_per_eV_per_atom": 0.35, "unenhanced_sommerfeld_coefficient_mJ_per_K2_per_mol_of_atoms": 0.81, "density_g_per_cm3": 5.82, "volume_Å3_per_atom": 16.01, "magnetic_order_without_4f_moments": "ferromagnetic", "kind_of_order_is_decided_in_this_method": false, "net_moment_without_4f_moments_μB_per_formula_unit": 1.0, "formation_energy_with_spin_orbit_eV_per_atom": -1.639, "band_gap_with_spin_orbit_eV": 0.0, "states_at_fermi_level_with_spin_orbit_per_eV_per_atom": 0.35, "dimensions_of_bonding": 3, "is_polar": false, "nearest_neighbours_Å": {"Te–O": 1.86, "Tm–O": 2.19, "Cs–O": 3.22}, "neighbours": {"Cs": "15 O (6 at 3.22 to 3.24 and 9 at 3.65 to 3.71 Å) [3 more O at 3.97 Å]", "Tm": "6 O at 2.19 Å [TmO₆ octahedron]", "Te": "6 O (2 at 1.86 and 4 at 1.95 Å) [TeO₆ octahedron, angles 85 to 95°]", "O1": "2 Te at 1.95 Å (139° apart) and 2 Cs at 3.24 and 3.65 Å", "O2": "1 Te at 1.86 Å, 1 Tm at 2.19 Å and 3 Cs (1 at 3.22 and 2 at 3.71 Å)"}, "lowest_mixture_of_other_formulas": [{"formula": "CsTe2O6", "space_group": "R-3m", "share_of_atoms": 0.5, "formation_energy_eV_per_atom": -1.29, "structure_is_from": "the Materials Project"}, {"formula": "Tm2TeO6", "space_group": "P2_12_12_1", "share_of_atoms": 0.25, "formation_energy_eV_per_atom": -2.846, "structure_is_from": "the Materials Project"}, {"formula": "Cs2TeO4", "space_group": "Pnma", "share_of_atoms": 0.194, "formation_energy_eV_per_atom": -1.53, "structure_is_from": "the Materials Project"}, {"formula": "O2", "space_group": "C2/m", "share_of_atoms": 0.056, "formation_energy_eV_per_atom": -0.028, "structure_is_from": "the Materials Project"}], "energy_above_that_mixture_meV_per_atom": 5}, "notes_on_the_results": {"notes": ["Through its 6 O, Tm shares corners with 6 Te. Through its 6 O, Te shares corners with 2 Tm and 4 Te (Te–O–Te 139°). That count leaves out Cs.", "The formation energy is relative to bcc Cs, hcp Tm (taken without spin, though weak 5d moments would lower that metal by about 25 meV per atom in r²SCAN with 4f frozen), trigonal Te and O₂ molecules.", "The magnetic order is undecided, since the lowest states are too close to rank with confidence.", "Its Fermi level lies about 0.2 eV below a gap of about 2.2 eV, with 1 hole between them for every 18 atoms."]}, "run_times": {"relaxation_and_ground_state": ["The learned potential PET-OMat, first guess at the structure, which DFT may not use (18 atoms): 9 s on 4 vCPUs (AMD EPYC).", "Our DFT code, r²SCAN single point, 7 runs (18 atoms): from 6 s (98 k-points, light settings) to 16 s (98 k-points, spin-polarised, light settings) on 4 vCPUs (AMD EPYC), summing to 67 s.", "Our DFT code, r²SCAN single point, 5 runs: from 10 s (18 atoms, 7×7×7 k-mesh) to 33 s (36 atoms, 49 k-points, spin-polarised, light settings) on 16 vCPUs (Intel Xeon), summing to 1.9 min.", "Our DFT code, r²SCAN relaxation, 2 runs (18 atoms): 14 s (7×7×7 k-mesh, 4 steps) and 22 s (5×5×5 k-mesh, spin-polarised, 5 steps) on 16 vCPUs (Intel Xeon).", "Our DFT code, r²SCAN single point with band energies, 2 runs (18 atoms, 7×7×7 k-mesh, spin-polarised): 16 s (bands at 17 k-points) and 22 s (bands at 101 k-points) on 16 vCPUs."]}}